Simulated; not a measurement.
{"step": "CHNH2* → CHNH* + H*", "face": "β-Mo₂N(001)", "about": "Part of a network of reactions for the thermal atomic layer deposition of Mo2N on itself. The slab was cut from the crystal at rev-vdW-DF2's lattice (a = 4.244, c = 7.987 Å), and is 10.3 Å thick, with its lowest 67% of atoms held and Mo and N outermost. In rev-vdW-DF2 it had the lowest surface energy of 12 endings with the film's own formula, of 8 low-index faces that aren't polar, each in its smallest cell. In rev-vdW-DF2's tests of this slab with Cl, CO and an adatom, a finer k-mesh than the energies' moved an energy of adsorption by up to 0.03 eV (1.3%), a wider cell (where the site was the same) by 0.01 eV (0.4%), and more held layers by 0.01 eV (0.6%), where the percentages are of those energies' mean size. In rev-vdW-DF2 3.5% of the bulk crystal's phonon modes are imaginary, down to 125i cm⁻¹, so it may distort, though this slab didn't. By that functional's static energies this ending would take up more N wherever the film is stable, so a lone fragment here binds to a face that would probably be partly covered. Vibrations are taken on a rigid slab, so by the reduced mass the stretch of a bond to one of its N, other than H's, can be a quarter or more too low. The film is taken to be this form of the crystal, though it may grow in another, or be amorphous.", "method": "Plane-wave PAW DFT in our DFT code. rev-vdW-DF2 made the structures and vibrations, from starts that learned potentials proposed, and r²SCAN+rVV10, optB88-vdW and RPBE are single points on those structures. optB88-vdW is close kin to rev-vdW-DF2, so their agreement shows little, and RPBE has no dispersion, so it binds large fragments too weakly. A star marks what is adsorbed. Each fragment is alone in its cell on a clean face, where a film that grows is crowded and rough. Energies are electronic, with no zero-point energy unless they say so. The slab is Mo72N36, with its lowest 72 atoms held, in a cell of 1.08 nm² by 25 Å, with a dipole correction. Its k-mesh is 2×2 shifted for structures and 3×3 shifted for energies, which are extrapolated from a Gaussian smearing of 0.2 eV. Each energy had a search for lower electronic states. rev-vdW-DF2's also tested for a magnet, and the other methods have spin only where it found one. Wavenumbers are with the slab held still, so by the reduced mass the stretch of a bond to one of its atoms is too low, by up to about half where that atom is much the lighter. Reactants and products are each at their lowest found, and apart, from runs that aren't among those timed here. Atoms count as bonded within 1.22 times the sum of their covalent radii plus 0.1 Å, and hollows of different stacking aren't told apart.", "search": "The learned potential PET-MAD began 18 scans and 40 guesses with the bonds half made, and refined the lowest, which it also tried at 24 other places. Another learned potential climbed from 32 copies of the lowest tops. DFT tried 1 of the lowest paths, and a lower one may exist. Moves between sites and conformers are taken to be faster than the step. One calculator jumped between all these structures, which is the likely cause of any warning on its trajectory's energy.", "known_errors": ["Against 15 barriers of small molecules on Ru, Rh, Ir and NiAl, derived from measurements (three are those of functionals that match molecular beams, one of them RPBE), the mean absolute error was 0.41 eV (46% of the mean size) in rev-vdW-DF2, 0.50 (55%) in r²SCAN+rVV10, 0.35 (39%) in optB88-vdW and 0.16 (18%) in RPBE. On average rev-vdW-DF2 put the 7 from the gas 0.56 eV (77%) too low, the 5 splittings on the surface 0.29 eV (31%) too low and the 3 recombinations 0.28 eV (22%) too high. In rev-vdW-DF2, 29 differences between them of over 0.2 eV (0.87 on average) were 58% off, and 86% had the right sign. So rev-vdW-DF2 missed our pass mark (0.2 eV and 25%, with differences under 50% off and 85% right in sign). RPBE met it. Trends between faces are barely tested. No measured case had a halogen, a precursor or a large ligand, or was on Mo or a silicide.", "A random 162 steps were searched again on PET-MAD alone, about three times as hard and from another seed. In rev-vdW-DF2 its top was over 0.1 eV lower (about 14% of a typical barrier) in 24, and that much higher in 11. Only 10 of the lower ones were converged saddles that lead to the products, and those were at most 0.5 eV lower.", "As a test of the program alone, VASP made r²SCAN+rVV10 single points on the same structures for 1099 steps of smaller fragments without spin. Its barriers differed from our DFT code's by a mean 0.004 eV (0.6% of their mean size), and by at most 0.03."], "outcome": "The top is a saddle that was converged on DFT's forces, with a negative curvature along its mode. DFT relaxations from its two sides gave the structures before and after it. Those could stop at 0.05 eV/Å, so either may be a shelf and no true minimum.", "top_above_the_reactants_eV": {"rev-vdW-DF2": 0.72, "r²SCAN+rVV10": 0.81, "optB88-vdW": 0.76, "RPBE": 0.84, "range": "0.12 eV, 15% of their mean size (0.09 eV without RPBE)"}, "reaction_energy_eV": {"rev-vdW-DF2": -0.64, "r²SCAN+rVV10": -0.59, "optB88-vdW": -0.57, "RPBE": -0.48, "range": "0.16 eV, 28% of their mean size (0.07 eV without RPBE)", "signs": "agree"}, "rates": {"about": "By transition-state theory, at kT/h over the highest in free energy of the top and the two sides, with no tunnelling, diffusion or count of equivalent paths. Where two fragments meet, a constant is per site, and is to be multiplied by both coverages. The adsorbate's atoms vibrate harmonically on a rigid slab, with imaginary modes and those under 50 cm⁻¹ raised to that, which understates the entropy of what is loosely bound.", "°C": [200, 300, 400], "forward": {"rev-vdW-DF2_zero_point_change_to_the_top_eV": -0.17, "rev-vdW-DF2_prefactor_over_the_top_at_300_°C_per_s": "5.9e+12", "log10_rate_constant_per_s": {"rev-vdW-DF2": [6.8, 7.9, 8.7], "r²SCAN+rVV10": [5.9, 7.1, 8.0], "optB88-vdW": [6.4, 7.6, 8.4], "RPBE": [5.6, 6.9, 7.8], "range": [1.2, 1.0, 0.9], "range_without_RPBE": [0.9, 0.8, 0.7]}}, "backward": {"rev-vdW-DF2_zero_point_change_to_the_top_eV": 0.05, "rev-vdW-DF2_prefactor_over_the_top_at_300_°C_per_s": "6.7e+12", "log10_rate_constant_per_s": {"rev-vdW-DF2": [-2.2, 0.4, 2.2], "r²SCAN+rVV10": [-2.5, 0.1, 2.0], "optB88-vdW": [-1.8, 0.7, 2.5], "RPBE": [-1.7, 0.9, 2.6], "range": [0.8, 0.8, 0.6], "range_without_RPBE": [0.7, 0.6, 0.5]}}}, "in_rev-vdW-DF2": {"apart": {"CHNH2*": "C to 2 Mo; N to 1 Mo", "CHNH*": "C to 2 Mo; N to 2 Mo", "H*": "H to 4 Mo"}, "along_the_path": {"before": {"eV_against_the_top_on_the_structures_mesh": -0.72, "parting_N3–H4_Å": 1.03, "bonded": "C to 2 Mo; N to 1 Mo"}, "top": {"eV_against_the_top_on_the_structures_mesh": 0.0, "parting_N3–H4_Å": 1.39, "bonded": "C to 2 Mo; N to 2 Mo; H to 1 Mo"}, "after": {"eV_against_the_top_on_the_structures_mesh": -1.29, "parting_N3–H4_Å": 3.21, "bonded": "C to 2 Mo; N to 2 Mo; H to 2 Mo"}}, "at_the_top": {"bonds_to_the_slab_Å": {"C1–Mo(s)": [2.16, 2.21], "N3–Mo(s)": [2.19, 2.45], "H4–Mo(s)": [1.84]}, "own_bonds_Å": {"C1–H2": 1.11, "C1–N3": 1.44, "N3–H5": 1.03}, "bader_charge_e": -0.86, "bader_charges_e": {"C1": -0.22, "H2": 0.02, "N3": -1.03, "H4": -0.0, "H5": 0.38}, "work_function_eV": {"clean": 4.15, "with_it": 3.86}, "d_band_centre_of_the_bonded_atoms_when_clean_eV": -0.3, "largest_move_of_a_slab_atom_Å": 0.14, "wavenumbers_cm-1": "1190i 246 293 404 422 458 523 847 874 1002 1114 1225 1609 2891 3305", "structure_Å": "C1 0.00 0.00 1.23; H2 -0.58 0.13 2.16; N3 1.42 -0.09 1.40; H4 2.10 1.12 1.51; H5 1.73 -0.33 2.35; Mo(s) -0.75 -1.35 -0.28; Mo(s) -0.72 1.51 -0.22; Mo(s) 2.18 1.51 -0.29; Mo(s) 2.15 -1.35 -0.24"}}, "run_times": ["a search for a fragment's poses with the learned potential PET-MAD (113 atoms): 184 s on 16 vCPUs (Intel Xeon).", "a search for a step's saddles with the learned potential PET-MAD (113 atoms): 464 s on 16 vCPUs (AMD EPYC).", "rev-vdW-DF2 search for a saddle and its ends in our DFT code, with the learned potential PET-MAD choosing the steps (113 atoms): 1,815 s on 16 vCPUs (Intel Xeon).", "rev-vdW-DF2 relaxation of a slab in our DFT code (108 atoms): 56 s on 16 vCPUs (AMD EPYC).", "rev-vdW-DF2 single point on a slab in our DFT code, with a search for lower electronic states, 3 runs (108 to 113 atoms): 35 to 1,474 s each on 16 vCPUs (AMD EPYC, Intel Xeon).", "r²SCAN+rVV10 single point on a slab in our DFT code, with a search for lower electronic states, 2 runs (108 to 113 atoms): 230 to 332 s each on 16 vCPUs (AMD EPYC, Intel Xeon).", "optB88-vdW single point on a slab in our DFT code, with a search for lower electronic states, 2 runs (108 to 113 atoms): 117 to 247 s each on 16 vCPUs (AMD EPYC, Intel Xeon).", "RPBE single point on a slab in our DFT code, with a search for lower electronic states, 2 runs (108 to 113 atoms): 171 to 180 s each on 16 vCPUs (Intel Xeon).", "searches for saddles and their ends with a learned potential, and not DFT (113 atoms): 14 s on one shared H100.", "rev-vdW-DF2 force constants of an adsorbate by finite differences in our DFT code (113 atoms): 860 s on 16 vCPUs (Intel Xeon)."]}